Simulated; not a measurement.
{"formula": "ScAgAl2", "space_group": "Pnma", "property": "orbital make-up of the electronic states", "method": {"name": "r²SCAN, with Löwdin's projections of the states", "program": "our DFT code", "known_error": "In our tests on 61 crystals, our DFT code and VASP agreed within 0.05 eV on a centre and 1 point on a share nine times in ten, but another choice of orbitals often changes a share by 10 to 60% of itself, and typically moves a centre by 0.1 eV, or by 0.3 for an early metal's d and 0.7 for a metal's p."}, "notes": ["Our DFT code projects the states on free atoms' orbitals, made orthogonal by Löwdin's method, and our own script averages over energy, so counts and shares are approximate.", "A shell's centre is the mean energy of the middle 80% of its filled states, over all its element's atoms, and its marks are the means around their 10% and 90% points. Its count includes its share of the bonds, so a formally empty shell has one too.", "Energies are from the Fermi level, and states are counted down to −12 eV, or −17 for Sc 3d and Al 3p. A shell may have gaps between its marks, so its centre is a mean and needn't be a level. Weight in a distant band can pull a mark far out, and the centre too.", "Densities of states are of both spins, and are converged to about 5%, except beside narrow peaks and in dips. Those at the Fermi level are averaged over about 0.1 eV, so beside a steep edge they take in its tail.", "The rest of the states lies in shells that aren't named, such as most elements' outer s, or in no orbital, as between the atoms. Most metals' empty p shells aren't projected on, so their neighbours' counts and shares take in part of that weight.", "The d shell of Sc is wide enough to take in part of the neighbours' states, so its weight in the filled states and at the Fermi level can be too high."], "values": {"filled_shells": {"Sc 3d": {"electrons_per_atom": 1.9, "centre_eV": -1.96, "lower_mark_eV": -5.6, "upper_mark_eV": -0.5}, "Ag 4d": {"electrons_per_atom": 9.7, "centre_eV": -5.96, "lower_mark_eV": -6.8, "upper_mark_eV": -4.8}, "Al 3p": {"electrons_per_atom": 2.5, "centre_eV": -3.4, "lower_mark_eV": -7.2, "upper_mark_eV": -1.0}}, "states_at_the_fermi_level_per_eV_per_atom": 0.13, "mean_states_per_eV_per_atom_in_ranges_from_the_fermi_level": {"−1.5 to 0 eV": 0.38, "−0.3 to 0 eV": 0.18, "0 to 0.3 eV": 0.34, "0 to 1.5 eV": 0.67}, "shares_at_the_fermi_level_percent": {"Sc 3d": 57, "Al 3p": 26, "Ag 4d": 2, "the rest": 14}, "states_at_the_fermi_level_per_eV_per_atom_of_its_element": {"Sc 3d": 0.29, "Ag 4d": 0.013, "Al 3p": 0.067}}, "structure": {"cell": {"a": 6.662, "b": 4.278, "c": 10.069}, "sites": [["Sc", "4c", 0.2247, 0.25, 0.1766], ["Ag", "4c", 0.4476, 0.25, 0.9072], ["Al", "4c", 0.071, 0.25, 0.8361], ["Al", "4c", 0.299, 0.25, 0.4657]], "relaxed_in": "r²SCAN", "starting_structure": "a calculated one from the Alexandria database"}, "ground_state": {"method": "r²SCAN", "program": "our DFT code", "energy_above_hull_meV_per_atom": 20, "magnetic_order": "none"}, "notes_on_the_results": {"notes": ["Within 1.5 eV of the Fermi level the density of states, per eV and atom and averaged over about 0.1 eV, is highest (0.92) at +1.25 eV. It stays above half of that from +0.18 to +1.48 eV. Within 1.5 eV of the Fermi level it is lowest (0.12) at −0.05 eV."]}, "run_times": {"this_property": ["Our DFT code, r²SCAN single point with density of states (16 atoms, 192 k-points, 1,050-point k-mesh for the density of states): 32 s on 16 vCPUs (AMD EPYC)."]}}